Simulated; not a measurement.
{"formula": "V4GeSiC2", "space_group": "P-6m2", "property": "relaxed structure and formation energy", "method": {"name": "r²SCAN", "program": "dft", "known_error": "On alloys and other crystals with few anions or none in our tests, it missed measured formation enthalpies by 0.05 eV per atom and volumes by 1.5% on average. Its competing phases and elements may have used any of our builds. Put on one zero, their energies agreed within 0.13 meV per atom in nine of ten, but about one magnetic run in fifty ended in another state."}, "notes": ["A learned potential took the relaxation's first steps, and DFT finished it. No distortion of lower symmetry was looked for, except any that an order of spins or orbitals brings, so the crystal may be unstable against one.", "The hull is built from a list of measured and predicted phases of these elements, in the same method. Most of those were relaxed by a learned potential and then loosely by DFT, which in a few left the potential's cell as it was.", "In our tests the cohesive energies of 22 transition metals missed by 0.4 eV per atom on average, and a compound carries its elements' errors in proportion.", "The states at the Fermi level are averaged over about 0.1 eV.", "A label such as V1 counts that element's sites, in the structure's order.", "Our list of phases has no other structure of this formula, so none was compared."], "structure": {"cell": {"a": 2.975, "c": 11.957}, "sites": [["V", "2g", 0, 0, 0.3452], ["V", "2h", "1/3", "2/3", 0.1629], ["Ge", "1a", 0, 0, 0], ["Si", "1d", "1/3", "2/3", 0.5], ["C", "2i", "2/3", "1/3", 0.2531]], "relaxed_in": "r²SCAN", "before_relaxation": {"source": "a calculated one from the Open Quantum Materials Database", "space_group": "P-6m2", "cell": {"a": 2.971, "c": 12.118}, "sites": [["V", "2g", 0, 0, 0.3445], ["V", "2h", "1/3", "2/3", 0.1635], ["Ge", "1a", 0, 0, 0], ["Si", "1d", "1/3", "2/3", 0.5], ["C", "2i", "2/3", "1/3", 0.2531]]}}, "values": {"formation_energy_eV_per_atom": -0.558, "energy_above_hull_meV_per_atom": 32, "cohesive_energy_eV_per_atom": 5.87, "band_gap_eV": 0.0, "states_at_fermi_level_per_eV_per_atom": 0.57, "unenhanced_sommerfeld_coefficient_mJ_per_K2_per_mol_of_atoms": 1.35, "density_g_per_cm3": 5.95, "volume_Å3_per_atom": 11.45, "magnetic_order": "none", "dimensions_of_bonding": 3, "is_polar": false, "nearest_neighbours_Å": {"V–C": 2.03, "V–Si": 2.53, "V–Ge": 2.6}, "neighbours": {"V1": "3 C at 2.04 Å, 3 Si at 2.53 Å and 9 V (3 at 2.77 and 6 at 2.97 Å)", "V2": "3 C at 2.03 Å, 3 Ge at 2.60 Å and 9 V (3 at 2.77 and 6 at 2.97 Å)", "Ge": "6 V at 2.60 Å and 6 Ge at 2.97 Å [anticuboctahedron]", "Si": "6 V at 2.53 Å [distorted trigonal prism]", "C": "6 V (3 at 2.03 and 3 at 2.04 Å) [CV₆ octahedron, angles 86 to 94°]"}, "shortest_distances_of_other_pairs_Å": {"Si–Si": 2.97}, "lowest_mixture_of_other_formulas": [{"formula": "V6C5", "space_group": "P3_112", "share_of_atoms": 0.458, "formation_energy_eV_per_atom": -0.662, "structure_is_from": "the Materials Project"}, {"formula": "V10Si6C", "space_group": "P-31m", "share_of_atoms": 0.354, "formation_energy_eV_per_atom": -0.683, "structure_is_by_analogy": true}, {"formula": "Ge", "share_of_atoms": 0.104}, {"formula": "V2GeC", "space_group": "P6_3/mmc", "share_of_atoms": 0.083, "formation_energy_eV_per_atom": -0.536, "structure_is_from": "the Materials Project"}], "energy_above_that_mixture_meV_per_atom": 32}, "notes_on_the_results": {"notes": ["Through its 3 C, each V shares edges with 3 V, and corners with 9 V (V–C–V 94 to 179°). That count leaves out Ge and Si.", "The formation energy is relative to bcc V, diamond Ge, diamond Si and graphite.", "No lower state came from starting with parallel or opposed spins."]}, "run_times": {"relaxation_and_ground_state": ["The learned potential PET-OMat, first guess at the structure, which DFT may not use (8 atoms): 24 s on 4 vCPUs (AMD EPYC).", "r²SCAN single point, 11 runs: from 7 s (8 atoms, 432 k-points, light settings) to 22 s (16 atoms, 288 k-points, spin-polarised, light settings) on 4 vCPUs (AMD EPYC), summing to 2.6 min.", "r²SCAN single point (16 atoms, 288 k-points, spin-polarised, light settings): 12 s on 16 vCPUs (AMD EPYC).", "r²SCAN relaxation (8 atoms, 507 k-points, 6 steps): 16 s on 4 vCPUs (AMD EPYC).", "r²SCAN single point with band energies (8 atoms, 676 k-points, bands at 216 k-points): 21 s on 4 vCPUs (AMD EPYC).", "Together these used 18 vCPU-minutes."]}}